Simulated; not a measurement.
{"formula": "PoAt2Br6", "space_group": "C2/c", "property": "electric field gradients and quadrupole couplings", "method": {"name": "r²SCAN+rVV10", "program": "dft", "known_error": "In our tests on 74 crystals, 83 quadrupole couplings of various elements lay typically 10% from the measured ones, and within 25% four times in five, though small ones can be far off."}, "notes": ["The gradients are for atoms at rest. Vzz is the tensor's principal value of largest size. A coupling is the size of eQVzz/h, for the isotope's tabulated quadrupole moment Q (Stone, IAEA, INDC(NDS)-0833, 2021). A site's number counts its element's sites in the structure's order.", "Spin–orbit coupling is left out, which can move the gradients at and beside Po and At. In our tests it moved some heavy elements' by next to nothing, and Bi's in Bi₂Se₃ by over half.", "We haven't compared a gradient at Po and At with measurement, so the known error doesn't cover it.", "The remaining notes are on the crystal's structure and ground state.", "Nearly all the compounds of At and Po from which the hull is built are copies of like elements' compounds, so a missing competing phase is likelier than usual.", "Spin–orbit coupling, left out unless a result names it, is strong in At. In our r²SCAN tests it raised four astatides' formation energies by 0.2 eV per At atom, lowered KAtF₄'s by as much, and narrowed the astatides' gaps by up to 0.9 eV.", "The ground state's two gaps alone don't show whether spin–orbit coupling has inverted the bands.", "Without spin–orbit coupling, the gap in r²SCAN+rVV10 of a compound of Pb, Bi or Po can be far wider than the real one, as it is in PbTe and Bi₂Te₃.", "With spin–orbit coupling a gap in r²SCAN+rVV10 is usually too narrow, unless the bands are inverted, so it needn't be nearer the real one than the gap without."], "caution": "Some of these results are doubtful; see the notes after them.", "values": {"sites": {"Po": {"Vzz_1e21_V_per_m2": 19.0, "asymmetry": 0.76}, "At": {"Vzz_1e21_V_per_m2": 396, "asymmetry": 0.01}, "Br1": {"Vzz_1e21_V_per_m2": 28.2, "asymmetry": 0.88, "Vzz_axis": "towards a neighbouring Po", "isotope": "79Br", "quadrupole_coupling_size_MHz": 211, "highest_NQR_line_MHz": 118}, "Br2": {"Vzz_1e21_V_per_m2": 54.1, "asymmetry": 0.06, "Vzz_axis": "towards a neighbouring Po", "isotope": "79Br", "quadrupole_coupling_size_MHz": 404, "highest_NQR_line_MHz": 202}, "Br3": {"Vzz_1e21_V_per_m2": -44.8, "asymmetry": 0.13, "Vzz_axis": "at 89° to its shortest bond (to At)", "isotope": "79Br", "quadrupole_coupling_size_MHz": 334, "highest_NQR_line_MHz": 168}}}, "structure": {"cell": {"a": 14.041, "b": 12.993, "c": 7.839, "beta": 98.85}, "sites": [["Po", "4e", 0, 0.0878, 0.25], ["At", "8f", 0.1383, 0.5002, 0.1543], ["Br", "8f", 0.1106, 0.0751, 0.9795], ["Br", "8f", 0.119, 0.2245, 0.407], ["Br", "8f", 0.1335, 0.3481, 0.9014]], "relaxed_in": "r²SCAN+rVV10", "starting_structure": "a guess, made by putting other elements into another crystal's structure, with its cell estimated from like compounds, by learned potentials and a fit to DFT's volumes"}, "ground_state": {"method": "r²SCAN+rVV10", "program": "dft", "energy_above_hull_meV_per_atom": 39, "magnetic_order": "none"}, "notes_on_the_results": {"notes": ["By Löwdin's projections, Br1's p orbital along the axis of Vzz holds 1.61 electrons, and the two across it 1.87 each on average; Br2's p orbital along the axis of Vzz holds 1.42 electrons, and the two across it 1.93 each on average; Br3's p orbital along the axis of Vzz holds 1.99 electrons, and the two across it 1.60 each on average. These counts move charge from anions to cations, so they compare only between sites with like neighbours, and to about 0.03 electron. In our tests such counts followed large changes of a gradient, but not always those of about 10%.", "Where the asymmetry is near 1, Vzz's sign and axis say little."]}, "run_times": {"this_property": ["r²SCAN+rVV10 single point with electric field gradients (18 atoms, 60 k-points): 20 s on 16 vCPUs (Intel Xeon).", "r²SCAN+rVV10 single point (18 atoms, 60 k-points): 31 s on 16 vCPUs (Intel Xeon).", "Together these used 14 vCPU-minutes."]}}